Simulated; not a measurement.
{"formula": "LiInTeSe", "space_group": "I2_12_12_1", "property": "electric field gradients and quadrupole couplings", "method": {"name": "r²SCAN+rVV10", "program": "dft", "known_error": "In our tests on 74 crystals, 83 quadrupole couplings of various elements lay typically 10% from the measured ones, and within 25% four times in five, though small ones can be far off."}, "notes": ["The gradients are for atoms at rest. Vzz is the tensor's principal value of largest size. A coupling is the size of eQVzz/h, for the isotope's tabulated quadrupole moment Q (Stone, IAEA, INDC(NDS)-0833, 2021).", "Spin–orbit coupling is left out, which can move the gradients at and beside In and Te. In our tests it moved some heavy elements' by next to nothing, and Bi's in Bi₂Se₃ by over half.", "The remaining notes are on the crystal's structure and ground state.", "The gap in r²SCAN+rVV10 is typically 20 to 30% too narrow, by our tests.", "With spin–orbit coupling a gap in r²SCAN+rVV10 is usually too narrow, so it needn't be nearer the real one than the gap without."], "structure": {"cell": {"a": 6.11, "b": 6.318, "c": 12.053}, "sites": [["Li", "4c", 0, 0.25, 0.1033], ["In", "4c", 0, 0.25, 0.622], ["Te", "4a", 0.7751, 0, 0.25], ["Se", "4b", 0.25, 0.9927, 0]], "relaxed_in": "r²SCAN+rVV10", "starting_structure": "a calculated one, made by putting other elements into a structure from the Materials Project or the Crystallography Open Database and relaxing it with the learned potential PET-OMat"}, "values": {"sites": {"Li": {"Vzz_1e21_V_per_m2": -0.075, "asymmetry": 0.06, "isotope": "7Li", "quadrupole_coupling_size_MHz": 0.073, "highest_NQR_line_MHz": 0.036}, "In": {"Vzz_1e21_V_per_m2": -2.0, "asymmetry": 0.29, "Vzz_axis": "at 83° to its shortest bond (to Se)", "isotope": "115In", "quadrupole_coupling_size_MHz": 37.3, "highest_NQR_line_MHz": 6.18}, "Te": {"Vzz_1e21_V_per_m2": -37.1, "asymmetry": 0.63}, "Se": {"Vzz_1e21_V_per_m2": -23.3, "asymmetry": 0.65}}}, "ground_state": {"method": "r²SCAN+rVV10", "program": "dft", "energy_above_hull_meV_per_atom": 10, "magnetic_order": "none"}, "notes_on_the_results": {"notes": ["By Löwdin's projections, In's p orbital along the axis of Vzz holds 0.58 electrons, and the two across it 0.53 each on average. These counts move charge from anions to cations, so they compare only between sites with like neighbours, and to about 0.03 electron. In our tests an imbalance of under 0.2 electron followed the gradient poorly."]}, "run_times": {"this_property": ["r²SCAN+rVV10 single point with electric field gradients (8 atoms, 180 k-points): 47 s on 4 vCPUs (Intel Xeon).", "r²SCAN+rVV10 single point (8 atoms, 180 k-points): 48 s on 4 vCPUs (Intel Xeon).", "Together these used 6.3 vCPU-minutes."]}}